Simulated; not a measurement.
{"formula": "KNaNbCl6", "space_group": "P-31c", "property": "Bader charges", "method": {"name": "r²SCAN+rVV10, with Bader's analysis of the density", "program": "our DFT code", "known_error": "In our tests on over 100 crystals, our DFT code's and VASP's mean charges of an element differed by 0.01 e in the median, and by about 0.3 e at most, in perchlorates, where our DFT code's match a calculation with all the electrons."}, "notes": ["A Bader charge is not an oxidation state: in a salt it's usually smaller, and in an alloy it also counts how the atoms share the space.", "Our own script averages the atoms' charges, and gives any maximum of the density on a bond between two like atoms of a non-metal or metalloid to those atoms.", "The remaining notes are on the crystal's structure and ground state.", "Without a U, the gap in r²SCAN+rVV10 of a compound with moments on an open d shell can be several times too narrow.", "r²SCAN+rVV10 can choose the wrong magnetic order, or give one to a crystal that really has none."], "caution": "The crystal's structure or ground state is in some doubt; see the notes after the results.", "structure": {"cell": {"a": 6.832, "c": 12.67}, "sites": [["K", "2b", 0, 0, 0], ["Na", "2c", "1/3", "2/3", 0.25], ["Nb", "2d", "2/3", "1/3", 0.25], ["Cl", "12i", 0.037, 0.3867, 0.6382]], "relaxed_in": "r²SCAN+rVV10", "starting_structure": "a calculated one from the Alexandria database"}, "values": {"mean_charges_e": {"K": 0.87, "Na": 0.88, "Nb": 2.22, "Cl": -0.66}, "mean_basin_volumes_Å3": {"K": 21.5, "Na": 9.1, "Nb": 12.1, "Cl": 34.5}}, "ground_state": {"method": "r²SCAN+rVV10", "program": "our DFT code", "energy_above_hull_meV_per_atom": 39, "magnetic_order": "ferromagnetic", "kind_of_order_is_decided_in_this_method": false}, "notes_on_the_results": {"notes": ["The basins leave out 2% of the cell, where the density is under 0.001 electrons per bohr³.", "The remaining notes are on the crystal's structure and ground state.", "The magnetic order is undecided, since the lowest states are too close to rank with confidence.", "A distortion to a lower symmetry strains the crystal by up to 0.5% and shifts atoms by up to 0.03 Å, which is averaged out in the structure that is given."]}, "run_times": {"this_property": ["Our DFT code, r²SCAN+rVV10 single point with Bader charges (18 atoms, 75 k-points, spin-polarised): 57 s on 16 vCPUs (Intel Xeon)."]}}